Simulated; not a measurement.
{"material": "amorphous Ge₁₅In₁₃Se₇₂", "nominal_atomic_percent": {"Ge": 15.0, "In": 13.0, "Se": 72.0}, "how_its_cells_were_made": "A learned potential (a NEP) cooled 6 melts of about 100 atoms (starting temperature 1200 K) at 0.7 K/ps, under 0.3 GPa, and another, PET-MAD, annealed them. VASP, in r²SCAN+rVV10 without spin, then relaxed each glass's atoms and volume at 0 K. The melts were cooled under a load, which was chosen to bring six trial glasses near their measured densities. So fast a quench leaves more disorder than a real glass has, and the composition may really crystallise or unmix.", "cell": "Number 2 of 6. One cell's values scatter about the glass's.", "atoms_in_the_cell": {"Ge": 15, "In": 14, "Se": 74}, "structure": {"method": "A learned potential's quench, last relaxed in r²SCAN+rVV10 by our DFT code.", "cubic_cell_side_angstrom": 14.551, "positions_angstrom": {"Ge": [[14.27, 9.19, 10.82], [9.51, 3.63, 12.2], [14.3, 1.99, 8.31], [3.7, 13.93, 14.35], [4.72, 4.19, 4.24], [7.54, 9.6, 12.75], [12.4, 1.55, 11.45], [13.04, 7.54, 13.81], [10.29, 12.67, 5.27], [7.0, 3.56, 9.71], [4.77, 10.89, 13.52], [3.13, 1.71, 6.56], [2.12, 6.36, 5.26], [12.81, 12.97, 2.49], [10.91, 12.66, 0.93]], "In": [[3.41, 9.46, 6.4], [7.56, 11.41, 8.02], [11.07, 10.4, 12.04], [12.33, 1.2, 5.03], [6.25, 0.44, 8.63], [4.5, 12.59, 6.78], [1.48, 5.34, 13.26], [7.48, 4.9, 1.17], [4.09, 4.33, 11.0], [9.09, 0.44, 10.42], [0.37, 7.58, 7.78], [3.98, 3.13, 0.11], [4.65, 6.79, 13.75], [11.26, 2.69, 0.77]], "Se": [[7.81, 9.24, 6.45], [5.43, 0.88, 14.31], [8.38, 2.15, 8.36], [11.4, 8.78, 5.6], [6.99, 11.45, 14.14], [5.55, 6.41, 4.82], [0.6, 10.21, 3.2], [10.85, 5.81, 2.93], [1.74, 3.21, 7.77], [7.25, 13.07, 10.17], [7.68, 7.38, 7.84], [10.37, 11.94, 7.62], [11.48, 3.66, 10.91], [9.88, 4.75, 14.27], [0.51, 8.24, 1.95], [9.29, 1.57, 2.11], [3.51, 12.55, 12.4], [8.78, 9.84, 10.78], [12.53, 4.21, 2.52], [8.45, 7.78, 14.04], [8.92, 13.97, 1.27], [2.92, 6.85, 7.48], [9.94, 7.11, 8.54], [13.52, 5.28, 13.49], [8.75, 1.51, 12.75], [1.51, 0.32, 0.06], [12.78, 3.67, 5.46], [5.31, 8.99, 12.08], [12.41, 11.86, 4.58], [2.9, 6.7, 11.55], [3.39, 11.57, 4.78], [5.25, 2.58, 5.95], [12.53, 3.47, 7.85], [10.83, 6.6, 6.49], [2.39, 3.01, 12.43], [10.03, 10.46, 0.93], [11.46, 12.67, 13.2], [1.3, 11.43, 8.58], [0.09, 1.55, 10.59], [13.71, 14.5, 7.03], [14.42, 6.91, 5.29], [0.34, 12.02, 1.72], [2.35, 4.26, 4.2], [3.59, 0.03, 8.22], [1.94, 9.76, 10.1], [5.37, 4.99, 8.81], [5.89, 4.51, 13.32], [11.8, 9.99, 7.61], [4.87, 10.53, 8.39], [12.9, 11.03, 10.28], [0.17, 9.08, 13.15], [8.22, 5.15, 10.95], [6.91, 13.51, 6.4], [2.01, 0.73, 4.68], [11.1, 7.85, 12.53], [11.52, 14.38, 10.07], [9.92, 0.4, 5.49], [1.92, 2.12, 1.47], [12.79, 1.26, 13.78], [13.33, 0.7, 2.71], [12.75, 8.08, 1.58], [2.87, 5.86, 0.87], [5.73, 3.18, 2.38], [3.55, 10.42, 0.95], [13.54, 7.13, 9.84], [1.06, 13.48, 5.81], [9.43, 9.8, 3.13], [5.69, 1.96, 10.83], [0.72, 10.02, 6.76], [6.6, 7.49, 1.03], [4.37, 12.52, 1.63], [8.4, 11.61, 4.17], [3.75, 7.75, 4.05], [8.88, 4.62, 3.42]]}}, "density": {"method": "The volume that VASP's r²SCAN+rVV10 gave after the learned potential's quench.", "known_error": "It was about 4% under the measured density in 32 chalcogenide glasses and films.", "g_per_cm3": 4.6}, "thermal_conductivity": {"method": "Calculated by the harmonic theory of Allen and Feldman, in r²SCAN+rVV10 without spin, by our plane-wave PAW DFT code. That relaxed the cell's atoms again at its volume, to 0.003 eV/Å, and found its force constants by perturbation theory, at 300 eV and Γ. They were interpolated to 4×4×4 wavevectors. The long-ranged forces of the Born charges are left out in this cell, where the filled and empty levels at that k-point, which may be a defect's, lie within 0.5 eV, and the levels there are smeared by 0.05 eV. A mode's diffusivity sums its couplings to the others by the heat flux, and we gave that sum's delta function a Gaussian's standard deviation of 0.38 meV, which is four spacings of the lower half of the modes. The modes have Bose–Einstein statistics, and the structure is frozen at every temperature. Anharmonicity, the long free paths of sound waves, any electrons' heat and a film's interfaces are left out.", "known_error": "It usually reads low, and it failed its check on changes. For about 35 chalcogenide glasses and films at room temperature, it gave a median of about 0.75 of the measured value, and 0.6 to 1.15 for eight in ten. Most bulk selenides read about 0.7, as did Ge₂Sb₂Te₅, the best-measured film, while one laboratory's films and two Te-rich glasses mostly read high. It followed the changes among bulk Ge–Ga–Se glasses, but among like tellurides it did worse than assuming none. Other temperatures are unchecked, and many such glasses soften or crystallise below 600 K.", "cautions": ["Some of these results are doubtful; see the notes after them."], "at_300_k_w_per_m_k": 0.142, "along_x_y_and_z_at_300_k_w_per_m_k": [0.148, 0.144, 0.133], "by_temperature_w_per_m_k": {"100 K": 0.13, "150 K": 0.137, "200 K": 0.14, "250 K": 0.141, "300 K": 0.142, "400 K": 0.142, "500 K": 0.143, "600 K": 0.143}, "notes_on_the_results": {"cautions": ["In this cell, some interpolated modes away from Γ are imaginary, and are left out."]}}, "run_times": ["r²SCAN+rVV10 relaxation, perturbation theory and Allen–Feldman sums in our DFT code (103 atoms): 1,460 s on 16 vCPUs (AMD EPYC)."]}